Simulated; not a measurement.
{"formula": "Y3PtAl3Sn2", "space_group": "P-62m", "property": "optical response and colour of a metal", "method": {"name": "r²SCAN", "program": "dft", "known_error": "In our tests on 21 metals, its reflectance near 633 nm missed the measured one by 4 percentage points in the median, but by 19 to 28 in copper, TiN and AuAl₂, and in an earlier test by 38 in VN."}, "notes": ["The spectrum is that of independent particles, without local fields or spin–orbit coupling. The free electrons' damping isn't calculated, but taken as 0.1 eV. The transitions between bands are smeared by 0.1 eV, and their lifetimes, which would smooth peaks and dips, are left out.", "A reflectance is a flat surface's at normal incidence, and the colour is that of its mirror reflection in daylight. They and ε are means over polarisations. The film is free-standing and has that mean ε, and the sunlight is AM1.5G. The sphere is far smaller than the wavelength, and a value for a range is a mean over photon energy. The dip is the lowest clear local minimum from 390 to 750 nm, and its place is only rough.", "The lowest plasmon is taken as the first energy at which ε₁ rises through zero with an ε₂ under 2, or under 5 if that zero is sharp. The strongest peak of energy loss can lie far higher. Over 8 eV ε₁ often grazes zero, so the plasmon can be many eV wide, and another zero could have counted. Its energy hasn't been tested against measurement."], "structure": {"cell": {"a": 7.249, "c": 4.333}, "sites": [["Y", "3f", 0.3995, 0, 0], ["Pt", "1a", 0, 0, 0], ["Al", "3g", 0.7791, 0, 0.5], ["Sn", "2d", "1/3", "2/3", 0.5]], "relaxed_in": "r²SCAN", "starting_structure": "a calculated one from the Alexandria database"}, "values": {"unscreened_plasma_energy_of_free_electrons_eV": 3.3, "least_unscreened_plasma_energy_over_polarisations_eV": 2.73, "polarisation_of_plasmon_and_onset": "across c", "lowest_plasmon_eV": 14.37, "interband_onset_eV": null, "reflectance_percent": {"450 nm": 47, "550 nm": 50, "633 nm": 51, "650 nm": 51}, "permittivity_at_633_nm": {"ε1": 8.8, "ε2": 22}, "dip_in_reflectance": {"wavelength_nm": 440, "reflectance_percent": 47}, "interband_ε2": {"0.5 eV": 24, "0.75 eV": 11, "1 eV": 11, "1.25 eV": 16, "1.5 eV": 19, "2 eV": 22, "3 eV": 19, "5 eV": 7.6}, "colour_CIELAB": {"L*": 77, "a*": -1, "b*": 2, "C*": 3}, "sunlight_absorbed_by_an_opaque_piece_percent": 50, "daylight_through_a_10_nm_film_percent": 21, "width_of_hyperbolic_range_eV": 0.0, "absorption_of_a_small_sphere_in_water_um2_per_um3": {"400 to 700 nm": 11, "700 to 1350 nm": 4.3}, "mean_interband_ε2_from_800_to_2500_nm": 14}, "ground_state": {"method": "r²SCAN", "program": "dft", "energy_above_hull_meV_per_atom": 48, "magnetic_order": "none"}, "notes_on_the_results": {"notes": ["The free electrons' plasma energy is 3.30 eV (3.5 across c and 2.7 along c). The plasmon is given for light polarised across c, where the crystal conducts best. That polarisation's ε₁ first rises through zero at 0.88 eV, but with an ε₂ of 13 that is too damped to count as a plasmon. The lowest zero that is sharp, or has little loss, is the plasmon at 14.37 eV.", "Up to 8 eV, the mean ε₂ of the transitions between bands has a local peak of 23 at 1.8 eV. For light polarised across c, the ε₂ of the transitions between bands is already over 1 at 0.3 eV, the lowest energy that is looked at, so no onset is given. A clear window, in which it stays under 1 just above the plasmon, is looked for only where the plasmon lies under 5 eV.", "At 633 nm, depending on the polarisation, it reflects 49% across c and 55% along c, a contrast of 5 points by the unrounded values.", "The absorption of a small sphere of it in water has no strong, clear peak between 0.5 and 5 eV, but rises to 70 μm² per μm³ by 5 eV. The sphere's plasmon needs ε₁ near −3.5 and a small ε₂.", "From 2.97 eV to 3.58 eV, ε₁ is negative for one polarisation and positive for another, and that is the widest of several such stretches. But to count as hyperbolic it has to be larger in size than ε₂ in both, and no such range is 0.05 eV wide. Within that stretch it comes nearest at 3.12 eV, where ε is −2.6 + 17i across c and 8.0 + 16i along c."]}, "run_times": {"this_property": ["r²SCAN single point with independent-particle optics (9 atoms, 360 k-points, 122 bands, k·p interpolation between the k-points): 68 s on 4 vCPUs (AMD EPYC)."]}}